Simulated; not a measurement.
{"formula": "Y4RuAu", "space_group": "C2/c", "property": "Bader charges", "method": {"name": "r²SCAN, with Bader's analysis of the density", "program": "our DFT code", "known_error": "In our tests on over 100 crystals, our DFT code's and VASP's mean charges of an element differed by 0.01 e in the median, and by about 0.3 e at most, in perchlorates, where our DFT code's match a calculation with all the electrons."}, "notes": ["Sites are numbered by element in the order of the structure's list, and are given only where an element's atoms differ by 0.05 e or more.", "A Bader charge is not an oxidation state: in a salt it's usually smaller, and in an alloy it also counts how the atoms share the space.", "Our own script averages the atoms' charges, and gives any maximum of the density on a bond between two like atoms of a non-metal or metalloid to those atoms.", "Electrons between the atoms, as in an electride, count as an atom's unless the density has a maximum there.", "The values leave out spin–orbit coupling."], "structure": {"cell": {"a": 8.384, "b": 12.258, "c": 6.303, "beta": 104.35}, "sites": [["Y", "8f", 0.101, 0.1712, 0.0328], ["Y", "8f", 0.1999, 0.4224, 0.4285], ["Ru", "4e", 0, 0.0022, 0.25], ["Au", "4e", 0, 0.6293, 0.25]], "relaxed_in": "r²SCAN", "starting_structure": "a calculated one from the Alexandria database"}, "values": {"mean_charges_e": {"Y": 1.28, "Ru": -2.48, "Au": -2.65}, "charges_of_unlike_sites_e": {"Y1": 1.17, "Y2": 1.39}, "mean_basin_volumes_Å3": {"Y": 20.5, "Ru": 32.2, "Au": 42.5}}, "ground_state": {"method": "r²SCAN", "program": "our DFT code", "energy_above_hull_meV_per_atom": 18, "magnetic_order": "none"}, "run_times": {"this_property": ["Our DFT code, r²SCAN single point with Bader charges (12 atoms, 288 k-points): 18 s on 16 vCPUs (AMD EPYC)."]}}